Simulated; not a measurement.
{"step": "SiH2OH* → SiHOH* + H*", "face": "tetragonal MoSi₂(112)", "about": "Part of a network of reactions for the thermal atomic layer deposition of MoSi2 on itself. The slab was cut from the crystal at rev-vdW-DF2's lattice (a = 3.215, c = 7.867 Å), and is 8.3 Å thick, with its lowest 57% of atoms held and Si outermost. In rev-vdW-DF2 it had the lowest surface energy of 19 endings of 9 low-index faces that aren't polar, each in its smallest cell, at chemical potentials midway between those of the film's equilibria with its two neighbouring solids. In rev-vdW-DF2's tests of this slab with Cl, CO and an adatom, a finer k-mesh than the energies' moved an energy of adsorption by up to 0.02 eV (1.8%), a wider cell (where the site was the same) by 0.03 eV (2.3%), and more held layers by 0.09 eV (7.4%), where the percentages are of those energies' mean size. Its outer atoms shift off their symmetric places, in patterns that lie within 0.02 eV a cell of one another. The film is taken to be this form of the crystal, though it may grow in another, or be amorphous.", "method": "Plane-wave PAW DFT in our DFT code. rev-vdW-DF2 made the structures and vibrations, from starts that learned potentials proposed, and r²SCAN+rVV10, optB88-vdW and RPBE are single points on those structures. optB88-vdW is close kin to rev-vdW-DF2, so their agreement shows little, and RPBE has no dispersion, so it binds large fragments too weakly. A star marks what is adsorbed. Each fragment is alone in its cell on a clean face, where a film that grows is crowded and rough. Energies are electronic, with no zero-point energy unless they say so. The slab is Mo24Si60, with its lowest 48 atoms held, in a cell of 1.24 nm² by 25 Å, with a dipole correction. Its k-mesh is 2×2 shifted for structures and 3×3 for energies, which are extrapolated from a Gaussian smearing of 0.2 eV. Each energy had a search for lower electronic states. rev-vdW-DF2's also tested for a magnet, and the other methods have spin only where it found one. Wavenumbers are with the slab held still, so by the reduced mass the stretch of a bond to one of its atoms is too low, by up to about half where that atom is much the lighter. Reactants and products are each at their lowest found, and apart, from runs that aren't among those timed here. Atoms count as bonded within 1.22 times the sum of their covalent radii plus 0.1 Å, and hollows of different stacking aren't told apart.", "search": "The learned potential PET-MAD began 18 scans and 40 guesses with the bonds half made, and refined the lowest, which it also tried at 24 other places. Another learned potential climbed from 32 copies of the lowest tops. DFT tried 4 of the lowest paths, and a lower one may exist. Moves between sites and conformers are taken to be faster than the step. One calculator jumped between all these structures, which is the likely cause of any warning on its trajectory's energy.", "known_errors": ["Against 15 barriers of small molecules on Ru, Rh, Ir and NiAl, derived from measurements (three are those of functionals that match molecular beams, one of them RPBE), the mean absolute error was 0.41 eV (46% of the mean size) in rev-vdW-DF2, 0.50 (55%) in r²SCAN+rVV10, 0.35 (39%) in optB88-vdW and 0.16 (18%) in RPBE. On average rev-vdW-DF2 put the 7 from the gas 0.56 eV (77%) too low, the 5 splittings on the surface 0.29 eV (31%) too low and the 3 recombinations 0.28 eV (22%) too high. In rev-vdW-DF2, 29 differences between them of over 0.2 eV (0.87 on average) were 58% off, and 86% had the right sign. So rev-vdW-DF2 missed our pass mark (0.2 eV and 25%, with differences under 50% off and 85% right in sign). RPBE met it. Trends between faces are barely tested. No measured case had a halogen, a precursor or a large ligand, or was on Mo or a silicide.", "A random 162 steps were searched again on PET-MAD alone, about three times as hard and from another seed. In rev-vdW-DF2 its top was over 0.1 eV lower (about 14% of a typical barrier) in 24, and that much higher in 11. Only 10 of the lower ones were converged saddles that lead to the products, and those were at most 0.5 eV lower.", "As a test of the program alone, VASP made r²SCAN+rVV10 single points on the same structures for 1099 steps of smaller fragments without spin. Its barriers differed from our DFT code's by a mean 0.004 eV (0.6% of their mean size), and by at most 0.03."], "outcome": "The top is a saddle that was converged on DFT's forces, with a negative curvature along its mode. DFT relaxations from its two sides gave the structures before and after it. Those could stop at 0.05 eV/Å, so either may be a shelf and no true minimum.", "top_above_the_reactants_eV": {"rev-vdW-DF2": 0.68, "r²SCAN+rVV10": 0.74, "optB88-vdW": 0.7, "RPBE": 0.61, "range": "0.13 eV, 19% of their mean size (0.06 eV without RPBE)"}, "reaction_energy_eV": {"rev-vdW-DF2": -0.24, "r²SCAN+rVV10": -0.28, "optB88-vdW": -0.27, "RPBE": -0.37, "range": "0.13 eV, 45% of their mean size (0.04 eV without RPBE)", "signs": "agree"}, "rates": {"about": "By transition-state theory, at kT/h over the highest in free energy of the top and the two sides, with no tunnelling, diffusion or count of equivalent paths. Where two fragments meet, a constant is per site, and is to be multiplied by both coverages. The adsorbate's atoms vibrate harmonically on a rigid slab, with imaginary modes and those under 50 cm⁻¹ raised to that, which understates the entropy of what is loosely bound.", "°C": [200, 300, 400], "forward": {"rev-vdW-DF2_zero_point_change_to_the_top_eV": -0.05, "rev-vdW-DF2_prefactor_over_the_top_at_300_°C_per_s": "8.1e+12", "log10_rate_constant_per_s": {"rev-vdW-DF2": [6.1, 7.4, 8.2], "r²SCAN+rVV10": [5.5, 6.8, 7.8], "optB88-vdW": [5.9, 7.2, 8.1], "RPBE": [6.9, 7.9, 8.7], "range": [1.4, 1.1, 0.9], "range_without_RPBE": [0.6, 0.6, 0.4]}}, "backward": {"rev-vdW-DF2_zero_point_change_to_the_top_eV": -0.02, "rev-vdW-DF2_prefactor_over_the_top_at_300_°C_per_s": "3.9e+12", "log10_rate_constant_per_s": {"rev-vdW-DF2": [3.0, 4.7, 5.9], "r²SCAN+rVV10": [1.9, 3.8, 5.1], "optB88-vdW": [2.5, 4.3, 5.5], "RPBE": [2.3, 4.1, 5.4], "range": [1.1, 0.9, 0.8], "range_without_RPBE": [1.1, 0.9, 0.8]}}}, "in_rev-vdW-DF2": {"apart": {"SiH2OH*": "O to 1 Si; Si to 1 Mo and 2 Si", "H*": "H to 1 Si", "SiHOH*": "Si to 1 Mo and 1 Si"}, "along_the_path": {"before": {"eV_against_the_top_on_the_structures_mesh": -0.15, "parting_Si3–H4_Å": 1.61, "bonded": "Si to 1 Mo and 1 Si; H to 1 Mo"}, "top": {"eV_against_the_top_on_the_structures_mesh": 0.0, "parting_Si3–H4_Å": 1.8, "bonded": "Si to 1 Mo and 1 Si; H to 1 Mo"}, "after": {"eV_against_the_top_on_the_structures_mesh": -0.09, "parting_Si3–H4_Å": 2.25, "bonded": "Si to 1 Mo and 1 Si; H to 1 Mo and 1 Si"}}, "at_the_top": {"bonds_to_the_slab_Å": {"Si3–Si(s)": [2.26], "Si3–Mo(s)": [2.7], "H4–Mo(s)": [1.77]}, "own_bonds_Å": {"O1–H2": 0.98, "O1–Si3": 1.65, "Si3–H4": 1.8, "Si3–H5": 1.49}, "bader_charge_e": -0.02, "bader_charges_e": {"O1": -1.39, "H2": 0.56, "Si3": 1.86, "H4": -0.43, "H5": -0.62}, "work_function_eV": {"clean": 4.58, "with_it": 4.72}, "d_band_centre_of_the_bonded_atoms_when_clean_eV": -0.28, "largest_move_of_a_slab_atom_Å": 0.29, "wavenumbers_cm-1": "286i 78 127 197 297 329 405 582 780 833 892 943 1651 2145 3515", "structure_Å": "O1 0.00 0.00 2.20; H2 -0.71 0.39 1.65; Si3 0.96 -1.15 1.50; H4 2.46 -1.37 0.53; H5 1.90 -1.50 2.60; Mo(s) 1.81 -0.91 -1.05; Si(s) 0.19 -2.77 0.13"}}, "run_times": ["a search for a fragment's poses with the learned potential PET-MAD (89 atoms): 178 s on 16 vCPUs (AMD EPYC).", "a search for a step's saddles with the learned potential PET-MAD (89 atoms): 982 s on 16 vCPUs (AMD EPYC).", "rev-vdW-DF2 search for a saddle and its ends in our DFT code, with the learned potential PET-MAD choosing the steps, 2 runs (89 atoms): 142 to 1,482 s each on 16 vCPUs (AMD EPYC).", "rev-vdW-DF2 relaxation of a slab in our DFT code (84 atoms): 23 s on 16 vCPUs (AMD EPYC).", "rev-vdW-DF2 single point on a slab in our DFT code, with a search for lower electronic states, 3 runs (84 to 89 atoms): 16 to 334 s each on 16 vCPUs (AMD EPYC).", "r²SCAN+rVV10 single point on a slab in our DFT code, with a search for lower electronic states, 2 runs (84 to 89 atoms): 92 to 164 s each on 16 vCPUs (AMD EPYC).", "optB88-vdW single point on a slab in our DFT code, with a search for lower electronic states, 2 runs (84 to 89 atoms): 29 to 54 s each on 16 vCPUs (AMD EPYC).", "RPBE single point on a slab in our DFT code, with a search for lower electronic states, 2 runs (84 to 89 atoms): 41 to 50 s each on 16 vCPUs (AMD EPYC).", "searches for saddles and their ends with a learned potential, and not DFT (89 atoms): 28 s on one shared H100.", "rev-vdW-DF2 force constants of an adsorbate by finite differences in our DFT code (89 atoms): 603 s on 16 vCPUs (AMD EPYC)."]}